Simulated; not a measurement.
{"formula": "C5H4O4N2", "space_group": "P2_1", "property": "relaxed structure and formation energy", "method": {"name": "r²SCAN+rVV10", "program": "dft", "known_error": "On molecular and organic crystals with hydrogen in our tests, none with a Hubbard U, it put 14 formation energies 0.1 eV per atom below their measured enthalpies, and made volumes 5% too small, on average. Its competing phases and elements may have used any of our builds. Put on one zero, their energies agreed within 0.13 meV per atom in nine of ten, but about one magnetic run in fifty ended in another state."}, "notes": ["The hull is built from a list of measured and predicted phases of these elements, in the same method. Most of those were relaxed by a learned potential and then loosely by DFT, which in a few left the potential's cell as it was.", "The formation energy leaves out zero-point energy, which matters with so much hydrogen.", "The cohesive energy is relative to free atoms, and not to free molecules.", "An organic compound can lie far above the hull and still keep, since its bonds change only over high barriers.", "A label such as C1 counts that element's sites, in the structure's order.", "The formation energy is relative to graphite, H₂ molecules, O₂ molecules and N₂ molecules.", "Another structure of this formula may hold other molecules, as an isomer does, and then isn't a form of the same compound.", "In a crystal of molecules, the gap in r²SCAN+rVV10 was typically 35 to 45% narrower than by G₀W₀ in our tests."], "values": {"formation_energy_eV_per_atom": -0.156, "energy_above_hull_meV_per_atom": 588, "cohesive_energy_eV_per_atom": 4.75, "band_gap_eV": 2.06, "gap_is_direct": false, "least_direct_gap_eV": 2.17, "density_g_per_cm3": 1.76, "volume_Å3_per_atom": 9.84, "magnetic_order": "none", "dimensions_of_bonding": 0, "is_polar": true, "nearest_neighbours_Å": {"H–O": 1.0, "C–H": 1.08, "O–N": 1.23, "C–N": 1.29, "C–O": 1.35}, "neighbours": {"C1 and C2": "1 H at 1.08 Å and 2 C at 1.37 to 1.41 Å (C–C–C 105 to 106°)", "C3": "1 O at 1.36 Å and 2 C at 1.38 and 1.43 Å", "C4": "1 H at 1.09 Å, 1 N at 1.29 Å and 1 C at 1.43 Å (N–C–C 121°)", "C5": "1 O at 1.35 Å, 1 C at 1.37 Å and 1 N at 1.41 Å", "H1, H2 and H3": "1 C at 1.08 to 1.09 Å", "H4": "1 O at 1.00 Å, facing 1 N at 1.72 Å (O–H···N 168°)", "O1": "1 H at 1.00 Å and 1 N at 1.36 Å", "O2": "2 C at 1.35 and 1.36 Å (105° apart)", "O3 and O4": "1 N at 1.23 Å", "N1": "1 C at 1.29 Å and 1 O at 1.36 Å (C–N–O 113°)", "N2": "2 O at 1.23 Å (125° apart) and 1 C at 1.41 Å"}, "lowest_mixture_of_other_formulas": [{"formula": "C3H3O3N3", "space_group": "C2/c", "share_of_atoms": 0.4, "formation_energy_eV_per_atom": -0.711, "structure_is_from": "the Materials Project"}, {"formula": "NH4HCO3", "space_group": "Pccn", "share_of_atoms": 0.333, "formation_energy_eV_per_atom": -0.965, "structure_is_from": "the Materials Project"}, {"formula": "C", "share_of_atoms": 0.167}, {"formula": "CO2", "space_group": "Pa-3", "share_of_atoms": 0.1, "formation_energy_eV_per_atom": -1.384, "structure_is_from": "the Materials Project"}], "energy_above_that_mixture_meV_per_atom": 588}, "measured": ["Measured at 293 K: a = 6.466 Å, b = 4.634 Å, c = 10.755 Å and β = 94.74° (Stash et al., Acta Crystallographica C, 1995; COD 2003630). The relaxed volume is 8.1% smaller. In the measured cell, the relaxed fractional coordinates put every atom but H within 0.13 Å of its measured place, and every H within 0.31 Å. A measured place of H is often rough, above all where it was found with X-rays, which hardly see H and put it too near the atom that it is bonded to.", "Measured: volume 10.71 Å³/atom (293 K, diffraction)."], "structure": {"cell": {"a": 6.27, "b": 4.582, "c": 10.293, "beta": 93.55}, "sites": [["C", "2a", 0.0301, 0, 0.2907], ["C", "2a", 0.0535, 0.2789, 0.6326], ["C", "2a", 0.1366, 0.5965, 0.7918], ["C", "2a", 0.1433, 0.8268, 0.8851], ["C", "2a", 0.2649, 0.2576, 0.6737], ["H", "2a", 0.0308, 0.6496, 0.4413], ["H", "2a", -0.0052, 0.9422, 0.8987], ["H", "2a", 0.1919, 0.081, 0.2945], ["H", "2a", 0.4432, 0.2119, 0.0473], ["O", "2a", 0.2957, 0.1317, 0.0282], ["O", "2a", 0.3192, 0.4471, 0.7704], ["O", "2a", 0.3682, 0.883, 0.5515], ["O", "2a", 0.4035, 0.5585, 0.2996], ["N", "2a", 0.3196, 0.9015, 0.9465], ["N", "2a", 0.4211, 0.0557, 0.6397]], "relaxed_in": "r²SCAN+rVV10", "before_relaxation": {"source": "a measured one from the Crystallography Open Database", "space_group": "P2_1", "cell": {"a": 6.466, "b": 4.634, "c": 10.755, "beta": 94.74}, "sites": [["C", "2a", 0.0224, 0, 0.2868], ["C", "2a", 0.0575, 0.2884, 0.6381], ["C", "2a", 0.1377, 0.5956, 0.7922], ["C", "2a", 0.1468, 0.8197, 0.8854], ["C", "2a", 0.2612, 0.272, 0.6757], ["H", "2a", 0.0169, 0.684, 0.4198], ["H", "2a", 0.0335, 0.9137, 0.9016], ["H", "2a", 0.1615, 0.0667, 0.2913], ["H", "2a", 0.4207, 0.2112, 0.0531], ["O", "2a", 0.292, 0.1167, 0.0261], ["O", "2a", 0.3168, 0.456, 0.7696], ["O", "2a", 0.3653, 0.9135, 0.5535], ["O", "2a", 0.4114, 0.5895, 0.3052], ["N", "2a", 0.318, 0.8944, 0.9431], ["N", "2a", 0.4158, 0.0819, 0.639]]}}, "notes_on_the_results": {"notes": ["DFT reaches this structure both by itself and after a learned potential has taken the relaxation's first steps. No distortion of lower symmetry was looked for, except any that an order of spins or orbitals brings, so the crystal may be unstable against one.", "Its volume ends 8% smaller than in the measured structure from which it began. The calculation leaves out thermal and zero-point expansion.", "The strongest bonds, judged by their lengths, form separate C₅H₄O₄N₂ groups, and the shortest contact between those is H–N at 1.72 Å. Between atoms other than H it is O–N at 2.71 Å.", "Another structure of this formula, a measured one (COD 2003706) in space group P2_12_12_1, lies 1 meV per atom below the crystal, which counts as a tie, and has nearly the same volume.", "No moments survive from a start with parallel spins.", "The band gap is indirect, from the zone-boundary point k = (0, 0, 0.5) to a point near k = (0.5, 0.42, −0.5). The least direct gap lies at a point near k = (0.42, 0.3, −0.25). Here k is in the reciprocal axes of the conventional cell."]}, "run_times": {"relaxation_and_ground_state": ["The learned potential PET-MAD, first guess at the structure, which DFT may not use (30 atoms): 17 s on 4 vCPUs (AMD EPYC).", "r²SCAN+rVV10 single point, 2 runs (30 atoms, 32 k-points, spin-polarised): 12 to 17 s each on 16 vCPUs (Intel Xeon).", "r²SCAN+rVV10 relaxation, 4 runs (30 atoms): from 15 s (120 k-points, 2 steps) to 30 s (32 k-points, 14 steps) on 16 vCPUs (Intel Xeon), summing to 82 s.", "r²SCAN+rVV10 single point with band energies, 3 runs (30 atoms, 36 k-points): from 11 s (bands at 15 k-points) to 20 s (bands at 94 k-points) on 16 vCPUs (Intel Xeon), summing to 47 s.", "Together these used 43 vCPU-minutes."]}}